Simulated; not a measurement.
{"material": "amorphous SiO₂/largely crystalline HfO₂ with an oxide layer of 75% Li and 25% Eu", "family": "dipole layers between amorphous silica and largely crystalline hafnia", "design": {"dopant": "Li", "codopant": "Eu", "share": 25}, "added_cations_1e14_per_cm2": {"Eu": 1.81, "Li": 5.44}, "method": "Learned potentials made this structure. NEP89 quenched the two films, and PET-MAD relaxed them, and then, with every mass set to 25 u, melted the middle of the stack at 5000 K, held it at 3200 K for 4.5 ps, cooled it to 1400 K in 9 ps and then to 100 K, and relaxed it. r²SCAN in VASP at 420 eV (PAW, Γ point, dipole correction) then relaxed it for up to 12 steps, towards 0.12 eV/Å. Atoms tagged 0 stayed where the potentials put them, and those tagged 2 moved as one body. A threshold shift is the vacuum step of a blank, which is the same stack with a layer of HfO₂, less this stack's. The learned potential is poor for open 4f shells, so it melted Y in place of Eu, and only the DFT relaxation tells the two apart. There Eu is trivalent, with its 4f electrons held in the core, so their levels are left out of the gap. Our DFT code has no PAW file of Eu, Gd or Yb with 4f in the core, so VASP calculated these cells. The undoped ones are our DFT code's.", "check_against_measurements": "This method missed its check: for six elements, differences between mean shifts were 0.32 V off, where 0.25 was allowed and predicting no change gives 0.44. That supports a large change's direction, and not its size. The other quantities are unchecked. No measured shift was compared for Eu. No measured shift was compared for Li.", "limits": "There is no silicon channel, gate metal or fixed charge, and the layer was put at the interface by hand. The potentials have no explicit long-range electrostatics. PET-MAD's energies favour large dipoles more than r²SCAN's do, so it probably exaggerates differences between layers. The slab's free faces can set its gap. The melt's height is fixed by an assumed volume for each oxide, which the added thickness mostly repeats.", "note": "This is one small glass. Its step scatters from glass to glass by 0.6 to 1.2 V, depending on the layer, so only the mean of many is a prediction. A state's shares are of its weight inside VASP's PAW spheres, and another division would give other shares.", "zero_of_the_shifts": "The blank only adds HfO₂ to HfO₂, which should shift nothing, yet its vacuum step lies 0.26 ± 0.05 V from that of the stack with no layer, for an unknown cause. So the zero of these shifts is unsure by about that much, and those from the blank were mostly more negative than the measured ones.", "threshold_shift_of_all_cells_V": {"mean": -0.708, "standard_error": 0.075, "cells": 128, "mean_from_the_stack_with_no_layer": -0.443}, "r2SCAN": {"vacuum_step_hafnia_less_silica_eV": -0.322, "slab_gap_eV": 4.016, "highest_filled_state_shares": {"O": 0.98, "Si": 0.01, "Hf": 0.0, "Eu": 0.0, "Li": 0.0}, "lowest_empty_state_shares": {"O": 0.53, "Si": 0.43, "Hf": 0.0, "Eu": 0.02, "Li": 0.01}, "threshold_shift_V": -1.681, "largest_force_left_eV_per_angstrom": 0.108, "dopants": {"Eu": {"effective_coordination_number": 4.3, "oxygen_bond_angstrom": 2.242, "share_of_its_oxygens_on_Si": 0.86, "share_of_its_oxygens_on_Hf": 0.29}, "Li": {"effective_coordination_number": 3.01, "oxygen_bond_angstrom": 1.978, "share_of_its_oxygens_on_Si": 0.84, "share_of_its_oxygens_on_Hf": 0.26}}, "Si_O_Si_bridges": 41, "oxygens_on_one_Si": 14, "O_O_bonds": 0}, "structure_from_the_learned_potentials": {"cell_angstrom": [10.5, 10.5, 29.0], "elements": "O O Si O Si Si Si O O O O Si O O O O O O O Si O Si O Si O Si Si O O Si O Si O O O O O Si O O Si O Si Si O O Si O O O O Si Si O O O Si O Si O O O O O O O O Si O Si Si O Hf O O Hf O Hf O O Hf O Hf O O O O O Hf Hf O O Hf O O O O Hf O O Hf O O O O O O O Hf Hf O O O O Hf O Hf O Hf Hf O O Hf Hf Hf O O Hf O O Hf O Hf O O O O Hf O Hf O O O O Eu O Li Eu Li O O Li O O Li O Li Li", "tags": "01110001101101101001010101101101101111000100010111111011000110001001110122111111122221211221121121211211112212212122222112221121222221112211212111111111111111", "positions_angstrom": [[1.367, 3.552, 9.434], [1.972, 4.985, 11.542], [7.015, 4.611, 9.918], [4.893, 5.135, 16.131], [2.68, 0.043, 7.639], [1.785, 3.06, 7.938], [7.221, 2.867, 6.323], [2.633, 0.613, 13.432], [8.894, 8.826, 11.343], [1.906, 1.447, 7.871], [8.632, 0.872, 10.935], [5.04, 8.508, 15.111], [5.672, 4.278, 9.026], [8.971, 7.547, 14.765], [6.48, 10.012, 11.795], [3.459, 10.0, 8.985], [2.741, 7.336, 12.744], [0.466, 3.497, 7.013], [2.461, 7.602, 8.965], [0.105, 0.56, 15.492], [6.526, 1.433, 5.922], [1.088, 5.167, 14.903], [8.234, 2.994, 7.675], [7.846, 9.996, 10.904], [9.153, 5.465, 6.945], [6.181, 5.988, 12.598], [9.317, 8.532, 16.007], [6.089, 9.77, 7.156], [10.232, 9.948, 18.128], [5.359, 8.875, 12.116], [8.081, 5.749, 9.264], [0.025, 8.839, 11.226], [10.023, 4.241, 11.442], [5.876, 3.805, 6.536], [0.028, 1.136, 13.935], [4.808, 9.156, 13.604], [6.319, 5.181, 11.254], [1.005, 3.763, 11.042], [10.291, 7.312, 8.258], [7.688, 7.738, 7.733], [4.943, 3.433, 7.847], [0.12, 3.9, 15.01], [8.811, 6.591, 8.066], [9.366, 3.856, 6.793], [3.839, 0.305, 6.491], [4.09, 8.806, 11.086], [5.399, 0.698, 6.888], [1.052, 2.223, 11.776], [0.408, 7.271, 11.469], [4.953, 5.57, 13.52], [7.58, 5.805, 13.464], [1.583, 6.402, 12.327], [7.683, 6.593, 14.921], [5.242, 8.067, 8.946], [7.713, 3.272, 10.399], [7.84, 2.383, 14.115], [3.756, 8.474, 9.517], [8.5, 3.417, 5.403], [6.584, 8.789, 8.323], [3.864, 7.356, 15.268], [0.577, 5.969, 13.569], [1.533, 9.385, 7.343], [3.312, 3.668, 7.636], [7.314, 9.8, 9.372], [6.182, 7.514, 12.105], [0.505, 9.265, 9.735], [5.182, 1.82, 8.078], [1.231, 0.908, 12.796], [2.693, 4.916, 14.64], [4.082, 5.718, 14.89], [1.046, 8.33, 8.521], [0.767, 9.948, 12.136], [8.4, 9.716, 22.062], [4.902, 0.651, 23.589], [6.562, 6.614, 17.982], [1.643, 0.18, 18.164], [1.452, 9.43, 19.947], [4.918, 5.376, 18.137], [8.383, 9.515, 19.901], [4.782, 9.402, 19.881], [10.15, 3.049, 19.526], [10.148, 5.584, 21.781], [1.396, 4.464, 22.066], [3.15, 0.328, 21.778], [3.149, 5.575, 21.771], [1.515, 0.828, 16.211], [10.15, 0.333, 21.77], [6.598, 1.325, 17.692], [1.542, 5.352, 18.118], [6.65, 7.051, 23.163], [1.398, 0.65, 23.591], [4.852, 6.853, 19.759], [4.964, 0.042, 18.126], [1.396, 3.092, 23.54], [1.108, 6.07, 16.262], [1.374, 4.256, 19.942], [4.895, 3.093, 23.544], [8.291, 5.598, 18.178], [3.148, 3.049, 21.584], [6.617, 9.313, 18.128], [6.717, 2.728, 19.39], [8.397, 5.903, 23.597], [6.396, 7.577, 15.108], [8.403, 4.242, 19.945], [3.112, 4.054, 17.987], [1.282, 1.777, 19.352], [10.149, 8.306, 21.584], [6.649, 8.305, 21.58], [6.595, 7.951, 19.539], [10.15, 7.054, 23.168], [4.9, 5.902, 23.586], [4.951, 4.111, 19.834], [10.15, 3.057, 21.583], [8.611, 1.758, 19.218], [3.15, 7.048, 23.159], [3.15, 8.301, 21.575], [10.151, 1.8, 23.164], [6.651, 0.332, 21.772], [6.65, 1.798, 23.168], [3.281, 2.708, 19.445], [10.068, 4.356, 17.924], [8.401, 0.65, 23.59], [1.399, 9.715, 22.062], [3.15, 1.798, 23.168], [10.079, 8.314, 19.406], [3.215, 6.569, 17.931], [8.399, 8.345, 23.536], [3.126, 7.969, 19.484], [4.899, 8.343, 23.533], [8.402, 3.092, 23.538], [4.899, 4.46, 22.065], [6.65, 5.58, 21.774], [8.4, 4.467, 22.068], [9.427, 7.618, 17.396], [6.843, 4.076, 17.926], [8.481, 6.945, 19.683], [1.402, 8.344, 23.534], [4.901, 9.714, 22.062], [3.364, 1.306, 17.926], [8.23, 0.084, 17.988], [1.402, 5.902, 23.592], [5.041, 1.586, 19.679], [6.644, 3.053, 21.587], [1.153, 6.967, 19.286], [8.808, 2.585, 12.224], [4.899, 9.795, 16.06], [3.179, 0.712, 15.198], [8.721, 3.335, 15.767], [9.5, 5.927, 12.378], [8.148, 9.644, 16.123], [9.429, 1.306, 16.372], [2.788, 9.178, 12.91], [8.054, 5.484, 16.029], [3.049, 9.217, 17.887], [2.469, 7.663, 16.498], [0.097, 9.398, 15.464], [8.105, 1.871, 9.348], [7.453, 0.641, 14.983]]}, "structure_after_r2SCAN": {"cell_angstrom": [10.5, 10.5, 29.0], "elements": "O O Si O Si Si Si O O O O Si O O O O O O O Si O Si O Si O Si Si O O Si O Si O O O O O Si O O Si O Si Si O O Si O O O O Si Si O O O Si O Si O O O O O O O O Si O Si Si O Hf O O Hf O Hf O O Hf O Hf O O O O O Hf Hf O O Hf O O O O Hf O O Hf O O O O O O O Hf Hf O O O O Hf O Hf O Hf Hf O O Hf Hf Hf O O Hf O O Hf O Hf O O O O Hf O Hf O O O O Eu O Li Eu Li O O Li O O Li O Li Li", "tags": "01110001101101101001010101101101101111000100010111111011000110001001110122111111122221211221121121211211112212212122222112221121222221112211212111111111111111", "positions_angstrom": [[1.367, 3.552, 9.434], [1.981, 5.022, 11.534], [7.025, 4.604, 9.927], [4.889, 5.3, 16.159], [2.68, 0.043, 7.639], [1.785, 3.06, 7.938], [7.221, 2.867, 6.323], [2.62, 0.658, 13.419], [8.89, 8.818, 11.339], [1.906, 1.447, 7.871], [8.644, 0.863, 10.956], [5.032, 8.669, 15.089], [5.672, 4.278, 9.026], [8.995, 7.766, 14.74], [6.476, 10.03, 11.78], [3.459, 10.0, 8.985], [2.773, 7.363, 12.733], [0.466, 3.497, 7.013], [2.461, 7.602, 8.965], [0.102, 0.748, 15.492], [6.526, 1.433, 5.922], [1.066, 5.276, 14.936], [8.234, 2.994, 7.675], [7.846, 9.996, 10.905], [9.153, 5.465, 6.945], [6.194, 6.038, 12.601], [9.331, 8.727, 16.012], [6.089, 9.77, 7.156], [10.227, 10.161, 18.116], [5.335, 8.916, 12.095], [8.081, 5.749, 9.264], [0.023, 8.864, 11.232], [10.031, 4.301, 11.429], [5.876, 3.805, 6.536], [0.014, 1.25, 13.904], [4.779, 9.25, 13.564], [6.386, 5.157, 11.303], [1.01, 3.802, 11.036], [10.291, 7.312, 8.258], [7.688, 7.738, 7.733], [4.943, 3.433, 7.847], [0.064, 4.034, 15.082], [8.811, 6.591, 8.066], [9.366, 3.856, 6.793], [3.839, 0.305, 6.491], [4.064, 8.855, 11.073], [5.399, 0.698, 6.888], [1.068, 2.266, 11.756], [0.438, 7.307, 11.462], [4.976, 5.639, 13.548], [7.604, 5.97, 13.468], [1.602, 6.436, 12.327], [7.707, 6.81, 14.897], [5.242, 8.067, 8.946], [7.73, 3.258, 10.364], [7.758, 2.498, 14.166], [3.756, 8.474, 9.517], [8.5, 3.417, 5.403], [6.584, 8.789, 8.323], [3.873, 7.498, 15.254], [0.579, 6.031, 13.563], [1.533, 9.385, 7.343], [3.312, 3.668, 7.636], [7.314, 9.8, 9.372], [6.118, 7.534, 12.028], [0.505, 9.265, 9.735], [5.182, 1.82, 8.078], [1.22, 0.958, 12.779], [2.684, 5.035, 14.671], [4.077, 5.846, 14.9], [1.046, 8.33, 8.521], [0.733, 9.998, 12.136], [8.385, 9.964, 22.028], [4.887, 0.9, 23.555], [6.545, 6.84, 17.999], [1.63, 0.425, 18.156], [1.45, 9.696, 19.926], [4.894, 5.629, 18.144], [8.382, 9.777, 19.877], [4.76, 9.666, 19.854], [10.145, 3.312, 19.512], [10.132, 5.832, 21.747], [1.38, 4.713, 22.032], [3.135, 0.576, 21.744], [3.133, 5.824, 21.737], [1.513, 1.051, 16.199], [10.135, 0.582, 21.736], [6.609, 1.56, 17.638], [1.525, 5.606, 18.132], [6.635, 7.3, 23.129], [1.383, 0.898, 23.557], [4.834, 7.12, 19.742], [4.966, 0.296, 18.108], [1.38, 3.34, 23.506], [1.109, 6.245, 16.25], [1.352, 4.518, 19.933], [4.88, 3.342, 23.51], [8.29, 5.86, 18.175], [3.132, 3.298, 21.55], [6.606, 9.57, 18.128], [6.727, 2.984, 19.358], [8.382, 6.152, 23.563], [6.406, 7.776, 15.058], [8.382, 4.491, 19.932], [3.085, 4.303, 18.001], [1.259, 2.048, 19.306], [10.133, 8.555, 21.55], [6.634, 8.553, 21.546], [6.578, 8.197, 19.523], [10.134, 7.302, 23.134], [4.884, 6.151, 23.552], [4.954, 4.358, 19.806], [10.135, 3.306, 21.549], [8.618, 2.031, 19.141], [3.135, 7.297, 23.125], [3.134, 8.55, 21.541], [10.136, 2.048, 23.13], [6.636, 0.581, 21.738], [6.635, 2.046, 23.134], [3.273, 2.95, 19.424], [10.066, 4.641, 17.951], [8.385, 0.899, 23.556], [1.384, 9.964, 22.028], [3.134, 2.047, 23.134], [10.07, 8.557, 19.4], [3.203, 6.81, 17.931], [8.384, 8.594, 23.502], [3.113, 8.232, 19.458], [4.883, 8.592, 23.499], [8.386, 3.34, 23.504], [4.884, 4.709, 22.031], [6.635, 5.828, 21.74], [8.384, 4.716, 22.034], [9.44, 7.815, 17.398], [6.877, 4.299, 17.886], [8.464, 7.212, 19.671], [1.386, 8.592, 23.5], [4.885, 9.963, 22.028], [3.346, 1.533, 17.943], [8.237, 0.318, 17.975], [1.386, 6.151, 23.558], [5.055, 1.847, 19.621], [6.629, 3.302, 21.553], [1.144, 7.237, 19.268], [8.818, 2.613, 12.283], [4.892, 9.978, 16.015], [3.183, 0.868, 15.18], [8.563, 3.51, 15.873], [9.51, 5.992, 12.363], [8.15, 9.826, 16.136], [9.423, 1.474, 16.369], [2.782, 9.22, 12.93], [8.051, 5.75, 16.047], [3.034, 9.465, 17.86], [2.446, 7.867, 16.464], [0.12, 9.588, 15.486], [8.178, 1.85, 9.356], [7.349, 0.782, 15.049]]}, "run_times": ["melt and quench of 2 cells with the learned potential PET-MAD, 64 runs (158 atoms): 2,385 to 8,023 s each on 4 vCPUs (AMD EPYC, Intel Xeon).", "r²SCAN relaxation in VASP, 128 runs (158 atoms): 841 to 3,343 s each on 16 vCPUs (AMD EPYC, Intel Xeon).", "HSE06 single point in VASP, 4 runs (158 atoms): 1,158 to 1,667 s each on 16 vCPUs (AMD EPYC, Intel Xeon)."]}